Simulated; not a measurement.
{"formula": "GeSe", "space_group": "R-3m", "property": "band gap", "method": {"name": "HSE06, without phonons or spin–orbit coupling, but for the values that name the coupling", "program": "dft"}, "notes": ["The change that spin–orbit coupling makes to the gap is from HSE06 made self-consistent with it.", "Coordinates of k are in the reciprocal axes of the conventional cell."], "structure": {"cell": {"a": 3.757, "c": 23.292}, "sites": [["Ge", "6c", 0, 0, 0.1252], ["Se", "6c", 0, 0, 0.4012]], "relaxed_in": "r²SCAN+rVV10", "starting_structure": "a calculated one from the Alexandria database"}, "values": {"band_gap_eV": 0.23, "gap_type": "indirect", "valence_top_at": "Γ", "conduction_bottom_at": "zone-boundary point k = (0, 0.5, 1)", "least_direct_gap_eV": 0.4, "least_direct_gap_at": "Γ", "band_gap_with_spin_orbit_eV": 0.22, "least_direct_gap_with_spin_orbit_eV": 0.38}, "measured": ["Measured on GeSe (Pnma): band gap 1.0 eV (single crystal, optical absorption).", "Measured on GeSe (orthorhombic distorted rocksalt, Pnma): band gap 1.1 eV.", "Measured on GeSe (orthorhombic, Pnma): band gap 1.1 eV (indirect).", "Measured on GeSe (Pnma): smallest direct gap 1.15 eV (single crystal, room-temperature absorption)."], "ground_state": {"method": "r²SCAN+rVV10", "program": "dft", "energy_above_hull_meV_per_atom": 0, "band_gap_eV": 0.1, "magnetic_order": "none"}, "notes_on_the_results": {"on_the_method": {"known_error": "In our tests on 27 semiconductors to which it gave under 1 eV, HSE06 missed the measured gap by 0.2 eV on average."}}, "run_times": {"this_property": ["HSE06 single point with band energies, 2 runs (4 atoms, 196 k-points, bands at 3 k-points): 12 to 15 s each on 16 vCPUs (AMD EPYC).", "r²SCAN+SOC single point with band energies (4 atoms, 196 k-points, with a search for the band edges over many further k-points): 6 s on 16 vCPUs (AMD EPYC).", "HSE06+SOC single point with band energies, 3 runs (4 atoms, 196 k-points): from 95 s to 1.8 min (both of those: bands at 3 k-points) on 16 vCPUs (AMD EPYC), summing to 5.2 min.", "r²SCAN single point, 2 runs (4 atoms): 4 s (100 k-points) and 5 s (400 k-points) on 4 vCPUs (AMD EPYC).", "r²SCAN single point with band energies, 3 runs (4 atoms, 256 k-points): from 5 s (bands at 8 k-points) to 8 s (bands at 154 k-points) on 4 vCPUs (AMD EPYC), summing to 19 s.", "Together these used 94 vCPU-minutes."]}}